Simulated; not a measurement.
{"formula": "Ba2MgPt4Ge3", "space_group": "P-4m2", "property": "Bader charges", "method": {"name": "r²SCAN, with Bader's analysis of the density", "program": "our DFT code", "known_error": "In our tests on over 100 crystals, our DFT code's and VASP's mean charges of an element differed by 0.01 e in the median, and by about 0.3 e at most, in perchlorates, where our DFT code's match a calculation with all the electrons."}, "notes": ["Sites are numbered by element in the order of the structure's list, and are given only where an element's atoms differ by 0.05 e or more.", "A Bader charge is not an oxidation state: in a salt it's usually smaller, and in an alloy it also counts how the atoms share the space.", "Our own script averages the atoms' charges, and gives any maximum of the density on a bond between two like atoms of a non-metal or metalloid to those atoms.", "Electrons between the atoms, as in an electride, count as an atom's unless the density has a maximum there.", "The values leave out spin–orbit coupling."], "structure": {"cell": {"a": 4.494, "c": 10.479}, "sites": [["Ba", "2g", 0, 0.5, 0.2522], ["Mg", "1a", 0, 0, 0], ["Pt", "1c", 0.5, 0.5, 0.5], ["Pt", "1d", 0, 0, 0.5], ["Pt", "2g", 0, 0.5, 0.8682], ["Ge", "1b", 0.5, 0.5, 0], ["Ge", "2g", 0, 0.5, 0.6187]], "relaxed_in": "r²SCAN", "starting_structure": "a calculated one from the Alexandria database"}, "values": {"mean_charges_e": {"Ba": 1.28, "Mg": 1.54, "Pt": -1.19, "Ge": 0.22}, "charges_of_unlike_sites_e": {"Pt1": -0.81, "Pt2": -0.82, "Pt3": -1.56, "Ge1": 0.04, "Ge2": 0.31}, "mean_basin_volumes_Å3": {"Ba": 23.9, "Mg": 6.4, "Pt": 26.3, "Ge": 17.4}}, "ground_state": {"method": "r²SCAN", "program": "our DFT code", "energy_above_hull_meV_per_atom": 97, "magnetic_order": "none"}, "run_times": {"this_property": ["Our DFT code, r²SCAN single point with Bader charges (10 atoms, 432 k-points): 51 s on 4 vCPUs (Intel Xeon)."]}}